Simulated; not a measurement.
{"title": "On amorphous HfO₂ with 6.7 F per nm², SOCl₂ hands one Cl to one Hf atom, and leaves with one of the surface's halogen atoms", "sort": "barrier of a ligand exchange", "process": "A model of a step in thermal atomic layer etching. Materials and reagents are varied systematically, so this pair needn't be a known or workable etch.", "equation": "F* + SOCl₂ → Cl* + SOFCl", "notation": "A star marks what is bound to the surface. Each gas is the one written molecule, though some would condense or form dimers, as those of Al and Ga do strongly.", "surface": "amorphous HfO₂ with 6.7 F per nm². The reacting atom is one of the top Hf atoms, chosen for its bonds to F. It starts with 5 F and 1 O as neighbours, of which 1 F is terminal. Only paths that hand the ligand to that atom were searched. A deeper search found a form 0.21 eV lower in r²SCAN+rVV10, from which no path was sought.", "series": [{"series": "On fluorides and fluorinated surfaces, SOCl₂ hands one Cl to a metal atom, and leaves with one of the surface's halogen atoms", "what_changes": "the surface", "here": "amorphous HfO₂ with 6.7 F per nm²"}, {"series": "On amorphous HfO₂ with 6.7 F per nm², a reagent hands one Cl to one Hf atom, and leaves with one of the surface's halogen atoms", "what_changes": "the reagent", "here": "SOCl₂"}], "method": {"slab": "The slab was cut from a glass that the learned potential PET-MAD-S 1.6 quenched from the melt, and that r²SCAN+rVV10 relaxed to zero stress. Its lower part is held, and carries three split water molecules. That potential placed the water, and annealed the slab, and r²SCAN+rVV10 then chose among several forms. The top's F atoms took the places of the hydroxyls from four split water molecules. For this record DFT relaxed all but the 49 held atoms of the slab's 97 (Hf₂₈H₆O₅₅F₈), in a periodic cell of 11.05 by 10.82 Å at 92° (1.19 nm²) that is 30 Å high.", "dft": "Plane-wave PAW DFT, with a cutoff of 570 eV (around which the plane waves fade out), the Γ point alone, Gaussian smearing of 0.02 eV and a dipole correction. Each gas is one molecule in a box, at the same cutoff. Structures were converged on r²SCAN+rVV10's own forces, to 0.03 eV/Å unless a doubt says otherwise, by our optimiser, in which a learned potential only chooses the next point. Each energy is then a single point with a search for lower electronic states, magnetic ones included. The values in HSE06-D3(BJ), rev-vdW-DF2 and RPBE are such single points on r²SCAN+rVV10's structures, and not those methods' own minima or saddles. RPBE has no dispersion term, so can put a state that dispersion binds, as it does a large adsorbed molecule, far too high.", "search": "Paths were searched with the potential PET-MAD (PET-MAD-S 1.6, learned from r²SCAN without spin), with D3(BJ) added. From 22 choices of reacting atoms it relaxed 224 poses with the bonds half made, tried to climb from 38 of them to saddles, and drove the bonds from 20 other starts, and found 25 paths, repeats included. The choices were of these sorts: S goes to a terminal F of the same Hf atom; S goes to a bridging F of the same Hf atom; S goes to a bridging F that isn't bonded to that Hf atom. 5 of the lowest paths were then tried in DFT. The record gives one that runs downhill from the gas if there is one, and otherwise the lowest, preferring those without side reactions. Each saddle has a negative curvature in DFT, and was followed down on both sides. A lower path, or another reaction altogether, may exist. Any barrier between the gas and the path's start wasn't searched for in DFT. Where a path's products lie above its saddle, it was ranked mostly by their energy in the potential. The potential also searched for deeper bound states, from about 30 starts in which the ligand had already passed. In r²SCAN+rVV10, none had a rise to the products over 0.1 eV above the path's largest.", "zero_point_terms": "They are harmonic, from the vibrations of 11 atoms at and around the reacting bonds, with all the others held.", "warnings": "The optimiser's points go through the program's interface for dynamics, which can warn of a trajectory's energy whenever the search jumps to an unrelated structure. A real change of electronic state at a given structure shows against its single point, and is then listed as a doubt."}, "known_errors": ["This sort missed our check against the temperatures at which chlorosilanes begin to exchange Cl for F on fluoride powders, which tests only an order. Over 14 cases, the path's highest point over the free reagent in r²SCAN+rVV10 put 16 of 22 like pairs (73%) in the measured order, where the mark was 75% and chance gives 50%. No other reagent or sort of surface was tested. Si(CH₃)₄, which doesn't react, lay above SiCl₄ on 5 of the 5 fluorides that have both values, where the mark was 5 of 6. No single step's measured barrier was found.", "A search with twice the effort and another seed led DFT to a highest saddle or a product over 0.1 eV lower in 8 of 28 repeated cases (by up to 1.19 eV), and to another sort of outcome in 3. On bare oxides alone, it found a lower one in 4 of 7. A finer k-mesh changed 14 cases' energies by 0.003 eV on average (0.4% of their mean size), and by at most 0.01.", "Molecules and crystals passed our check of the changes between like cases, against measured or tabulated enthalpies, which include the vibrations that these energies lack. r²SCAN+rVV10's mean errors, with their shares of the enthalpies' mean size, were 0.17 eV (5%) for 19 sublimations of halides, 0.10 eV (9%) for 13 gaseous dimers and adducts, 0.31 eV (33%) for 9 gas reactions that each exchange two to four F for Cl (half of it from InF₃ alone) and 0.33 eV (35%) for 4 reactions that form gaseous acetylacetonates. In the first two groups its values mostly lie above the enthalpies. On r²SCAN+rVV10's structures the four shares were 4, 8, 50 and 52% in HSE06-D3(BJ); 11, 10, 39 and 46% in rev-vdW-DF2; 43, 42, 41 and 53% in RPBE; 4, 5, 35 and 24% in ωB97M-V.", "Energies are electronic ones, extrapolated to no smearing, with no zero-point, thermal or entropy terms and no spin–orbit coupling. They hold for this slab and coverage, and the slab's size wasn't varied for this case."], "doubts": ["This is one patch of 1.2 nm² of one glass, whose sites differ from each other and from other patches'.", "Some of these results are doubtful; see the notes after them."], "reacting_bonds": {"site_and_mechanism": "S goes to a terminal F of the same Hf atom", "bonds_to_form": ["Cl100–Hf55", "S98–F97"], "bonds_to_break": ["S98–Cl100"], "bonds_free_to_break_or_stay": ["F97–Hf55"]}, "outcome": "One saddle was found on the path.", "values": [{"quantity": "barrier", "definition": "The energy of the saddle less that of the adsorbed complex. The path itself starts 0.41 eV above the latter, and no barrier between those two was calculated.", "eV": {"r²SCAN+rVV10": 1.26, "HSE06-D3(BJ)": 1.59, "rev-vdW-DF2": 1.11, "RPBE": 0.8}, "agreement": "The slab's 3 methods with dispersion span 0.48 eV, or 38% of r²SCAN+rVV10's value.", "zero_point_term_to_add_eV": {"r²SCAN+rVV10": -0.03}}, {"quantity": "saddle's energy from the gas", "definition": "The energy of the saddle less that of the reactants apart. It's negative where the saddle lies below the gas's level.", "eV": {"r²SCAN+rVV10": 0.32, "HSE06-D3(BJ)": 0.51, "rev-vdW-DF2": 0.38, "RPBE": 1.04}, "agreement": "The slab's 3 methods with dispersion agree on the sign, and span 0.19 eV, or 59% of r²SCAN+rVV10's value. RPBE, without dispersion, has the same sign as r²SCAN+rVV10.", "zero_point_term_to_add_eV": {"r²SCAN+rVV10": 0.0}}, {"quantity": "reverse barrier", "definition": "The energy of the saddle less that of the path's end.", "eV": {"r²SCAN+rVV10": 0.42, "HSE06-D3(BJ)": 0.57, "rev-vdW-DF2": 0.29, "RPBE": 0.31}, "agreement": "The slab's 3 methods with dispersion span 0.28 eV, or 67% of r²SCAN+rVV10's value.", "zero_point_term_to_add_eV": {"r²SCAN+rVV10": -0.02}}, {"quantity": "largest rise", "definition": "Each method's own largest rise from one state to a later one, between the reactants and the products, among the states that it calculated. In r²SCAN+rVV10 it's from the adsorbed complex to the saddle.", "eV": {"r²SCAN+rVV10": 1.26, "HSE06-D3(BJ)": 1.59, "rev-vdW-DF2": 1.11, "RPBE": 1.04}, "agreement": "The slab's 3 methods with dispersion span 0.48 eV, or 38% of r²SCAN+rVV10's value.", "zero_point_term_to_add_eV": {"r²SCAN+rVV10": -0.03}}, {"quantity": "adsorption energy", "definition": "The energy of the adsorbed complex less that of the reactants apart. It's negative where the gas binds, before it reacts. Only places near the reacting sites were searched.", "eV": {"r²SCAN+rVV10": -0.94, "HSE06-D3(BJ)": -1.07, "rev-vdW-DF2": -0.73, "RPBE": 0.24}, "agreement": "The slab's 3 methods with dispersion agree on the sign, and span 0.34 eV, or 36% of r²SCAN+rVV10's value. RPBE, without dispersion, has the opposite sign to r²SCAN+rVV10.", "zero_point_term_to_add_eV": {"r²SCAN+rVV10": 0.03}}, {"quantity": "reaction energy", "definition": "The energy of the products apart less that of the reactants apart. It's negative where the step releases energy. The surface after was relaxed from this path's end, and may not be in its lowest form.", "eV": {"r²SCAN+rVV10": 0.19, "HSE06-D3(BJ)": 0.12, "rev-vdW-DF2": 0.28, "RPBE": 0.31}, "agreement": "The slab's 3 methods with dispersion agree on the sign, and span 0.16 eV, or 84% of r²SCAN+rVV10's value. RPBE, without dispersion, has the same sign as r²SCAN+rVV10.", "zero_point_term_to_add_eV": {"r²SCAN+rVV10": 0.01}}, {"quantity": "reaction energy before anything leaves", "definition": "The energy of the path's end less that of the reactants apart.", "eV": {"r²SCAN+rVV10": -0.1, "HSE06-D3(BJ)": -0.05, "rev-vdW-DF2": 0.08, "RPBE": 0.74}, "agreement": "The slab's 3 methods with dispersion disagree on the sign, and span 0.18 eV. RPBE, without dispersion, has the opposite sign to r²SCAN+rVV10.", "zero_point_term_to_add_eV": {"r²SCAN+rVV10": 0.02}}, {"quantity": "desorption energy of what leaves", "definition": "The energy of the products apart less that of the path's end. It includes the surface's relaxation afterwards, and no barrier to it was searched for.", "eV": {"r²SCAN+rVV10": 0.29, "HSE06-D3(BJ)": 0.17, "rev-vdW-DF2": 0.19, "RPBE": -0.42}, "agreement": "The slab's 3 methods with dispersion agree on the sign, and span 0.12 eV, or 41% of r²SCAN+rVV10's value. RPBE, without dispersion, has the opposite sign to r²SCAN+rVV10.", "zero_point_term_to_add_eV": {"r²SCAN+rVV10": -0.01}}, {"quantity": "reaction energy once the surface has settled", "definition": "The same equation's energy, with the surface after in the lowest form that a separate search found for the ligand on that atom. It was relaxed by DFT, at a cutoff of 570 eV throughout, and no path to it was calculated. This record's doubts don't cover that form. It counts from the lower form of the starting surface, and not from the path's own. Any moves count from a rebuilt surface, 0.21 eV below the prepared one in r²SCAN+rVV10, in which the Hf atom has 5 F and 1 O as neighbours. An O and an F beside that atom have traded sites.", "eV": {"r²SCAN+rVV10": 0.15, "rev-vdW-DF2": 0.2, "RPBE": 0.28, "HSE06-D3(BJ)": 0.02, "ωB97M-V": 0.02}, "agreement": "The slab's 4 methods with dispersion agree on the sign, and span 0.18 eV, or 120% of r²SCAN+rVV10's value. RPBE, without dispersion, has the same sign as r²SCAN+rVV10."}], "rate_constants": {"about": "log₁₀ of rates in s⁻¹ over one saddle at one site, by harmonic transition-state theory. Each takes its method's energies, and r²SCAN+rVV10's quantum vibrations of the atoms that the zero-point terms cover, with those under 50 cm⁻¹ raised to that. The spread is that of the methods with dispersion. It isn't the whole error, since tunnelling, other paths, anharmonic motion and the other atoms' entropy are left out. None is given where a barrier is too low for the theory, or from a molecule that the method binds by under 3kT. They haven't been checked against measurements, and aren't rates of growth or etching.", "tables": [{"of": "From the gas over the saddle. It's for a free site and an ideal gas at 1 Torr, and holds while adsorbed molecules mostly desorb again. None is given where they would mostly fill the site.", "rates": [{"celsius": 150, "log10_per_second": {"r²SCAN+rVV10": -3.9, "HSE06-D3(BJ)": -6.2, "rev-vdW-DF2": -4.6, "RPBE": -12.5}, "spread_in_decades": 2.3}, {"celsius": 250, "log10_per_second": {"r²SCAN+rVV10": -3.0, "HSE06-D3(BJ)": -4.9, "rev-vdW-DF2": -3.5, "RPBE": -10.0}, "spread_in_decades": 1.9}, {"celsius": 350, "log10_per_second": {"r²SCAN+rVV10": -2.3, "HSE06-D3(BJ)": -3.9, "rev-vdW-DF2": -2.8, "RPBE": -8.2}, "spread_in_decades": 1.6}]}, {"of": "From the adsorbed complex over the saddle. The molecule can desorb instead, so this doesn't rank gases by how readily they react.", "rates": [{"celsius": 150, "log10_per_second": {"r²SCAN+rVV10": -2.2, "HSE06-D3(BJ)": -6.1, "rev-vdW-DF2": -0.3, "RPBE": null}, "spread_in_decades": 5.8}, {"celsius": 250, "log10_per_second": {"r²SCAN+rVV10": 0.6, "HSE06-D3(BJ)": -2.5, "rev-vdW-DF2": 2.2, "RPBE": null}, "spread_in_decades": 4.7}, {"celsius": 350, "log10_per_second": {"r²SCAN+rVV10": 2.6, "HSE06-D3(BJ)": 0.0, "rev-vdW-DF2": 3.9, "RPBE": null}, "spread_in_decades": 3.9}]}, {"of": "Backwards from the path's end over the saddle. The molecule can desorb instead, so this doesn't rank gases by how readily they react.", "rates": [{"celsius": 150, "log10_per_second": {"r²SCAN+rVV10": 7.8, "HSE06-D3(BJ)": 6.0, "rev-vdW-DF2": 9.3, "RPBE": null}, "spread_in_decades": 3.3}, {"celsius": 250, "log10_per_second": {"r²SCAN+rVV10": 8.8, "HSE06-D3(BJ)": 7.3, "rev-vdW-DF2": 10.0, "RPBE": null}, "spread_in_decades": 2.7}, {"celsius": 350, "log10_per_second": {"r²SCAN+rVV10": 9.4, "HSE06-D3(BJ)": null, "rev-vdW-DF2": 10.4, "RPBE": null}}]}]}, "notes": ["The potential also found a route to the products apart with no saddle, whose top it puts at +0.3 eV, so the gas may be able to leave without crossing this one."], "states": {"about": "All of these are r²SCAN+rVV10's, unless a key names another method. An atom's number is its place in the cell, and a bonded neighbour is any atom within about 1.3 times the sum of the covalent radii, which at a saddle can be a mere contact. Energies count from the surface before the step, with any arriving gas far away. An imaginary wavenumber is from DFT's curvature along a direction that the optimiser's model gave, so its size is a lower limit. Stiff vibrations are the harmonic ones above 1300 cm⁻¹, of the atoms around the reacting bonds alone. A slab's gap and edges are those of the whole thin slab at its k-points, surface states and underside included, so they aren't the material's own. Where a molecule has no bound empty level, its LUMO is a state of its box. The dipole is the whole cell's, and is positive where its positive end is on top.", "in_order": [{"state": "the surface before the step", "is": "a minimum", "lengths_Å": {"F97–Hf55": 1.89}, "bonded_neighbours_Å": {"Hf55": "F97 1.89, F72 2.06, F96 2.09, F70 2.15, F94 2.16, O81 1.96", "F97": "Hf55 1.89"}, "bader_charges_e": {"Hf55": 2.81, "F97": -0.69}, "gap_eV": {"r²SCAN+rVV10": 4.34, "HSE06-D3(BJ)": 5.45}, "band_edges_from_the_vacuum_eV": {"r²SCAN+rVV10": {"highest_filled": -7.09, "lowest_empty": -2.74}, "HSE06-D3(BJ)": {"highest_filled": -7.78, "lowest_empty": -2.34}}, "dipole_e_Å": -0.4}, {"state": "the arriving gas", "is": "a molecule of SOCl₂", "lengths_Å": {"S98–Cl100": 2.09}, "bonded_neighbours_Å": {"S98": "O99 1.44, Cl100 2.09, Cl101 2.09", "Cl100": "S98 2.09"}, "bader_charges_e": {"S98": 1.76, "Cl100": -0.27}, "homo_lumo_gap_eV": {"r²SCAN+rVV10": 4.44, "HSE06-D3(BJ)": 5.38}}, {"state": "the adsorbed complex", "is": "a minimum off the path, the lowest that was found with the gas whole, which may lie at another site", "energy_eV": -0.94, "lengths_Å": {"S98–Cl100": 2.06, "O99–Hf73": 2.38, "S98–Hf73": 3.29}, "bonded_neighbours_Å": {"Hf73": "O59 1.97, O63 2.05, O76 2.14, O66 2.16, O99 2.38, O67 2.49, F77 2.09", "S98": "O99 1.47, Cl101 2.03, Cl100 2.06", "O99": "S98 1.47, Hf73 2.38", "Cl100": "S98 2.06"}, "bader_charges_e": {"Hf73": 2.73, "S98": 1.7, "O99": -1.3, "Cl100": -0.22, "sum over the atoms from the gas": 0.0}, "gap_eV": {"r²SCAN+rVV10": 2.66, "HSE06-D3(BJ)": 3.73}, "dipole_e_Å": -0.17, "other_bonds_since_the_reactants": "Hf73–O99 formed"}, {"state": "the path's start", "is": "a minimum", "energy_eV": -0.53, "lengths_Å": {"Cl100–Hf55": 4.57, "S98–F97": 4.87, "S98–Cl100": 2.17, "F97–Hf55": 1.89}}, {"state": "the saddle", "is": "a saddle", "energy_eV": 0.32, "lengths_Å": {"Cl100–Hf55": 2.68, "S98–F97": 2.5, "S98–Cl100": 2.5, "F97–Hf55": 1.96}, "angles_deg": {"S98–Cl100–Hf55": 89, "F97–Hf55–Cl100": 74, "Cl100–S98–F97": 69, "Hf55–F97–S98": 109}, "imaginary_wavenumber_per_cm": 133, "bonded_neighbours_Å": {"Hf55": "O81 1.95, F97 1.96, F72 2.08, F96 2.13, F70 2.15, F94 2.22, Cl100 2.68", "F97": "Hf55 1.96", "S98": "O99 1.43, Cl101 2.07, Cl100 2.50", "Cl100": "S98 2.50, Hf55 2.68"}, "bader_charges_e": {"Hf55": 2.79, "F97": -0.71, "S98": 1.86, "Cl100": -0.48}, "gap_eV": {"r²SCAN+rVV10": 0.62, "HSE06-D3(BJ)": 1.6}, "dipole_e_Å": -0.02}, {"state": "the path's end", "is": "a minimum", "energy_eV": -0.1, "lengths_Å": {"Cl100–Hf55": 2.46, "S98–F97": 1.76, "S98–Cl100": 2.93, "F97–Hf55": 2.31}, "stiff_vibrations_per_cm": [1324], "bonded_neighbours_Å": {"Hf55": "O81 1.96, F72 2.06, F96 2.08, F70 2.11, F94 2.19, F97 2.31, Cl100 2.46", "F97": "S98 1.76, Hf55 2.31", "S98": "O99 1.42, F97 1.76, Cl101 2.09", "Cl100": "Hf55 2.46"}, "bader_charges_e": {"Hf55": 2.78, "F97": -0.64, "S98": 2.09, "Cl100": -0.65}, "gap_eV": {"r²SCAN+rVV10": 3.22, "HSE06-D3(BJ)": 4.33}, "dipole_e_Å": -0.35}, {"state": "the surface after the step", "is": "a minimum", "lengths_Å": {"Cl100–Hf55": 2.35}, "bonded_neighbours_Å": {"Hf55": "O81 1.94, F72 2.06, F96 2.09, F70 2.14, F94 2.15, Cl100 2.35", "Cl100": "Hf55 2.35"}, "bader_charges_e": {"Hf55": 2.73, "Cl100": -0.63}, "gap_eV": {"r²SCAN+rVV10": 4.35, "HSE06-D3(BJ)": 5.45}, "band_edges_from_the_vacuum_eV": {"r²SCAN+rVV10": {"highest_filled": -7.21, "lowest_empty": -2.86}, "HSE06-D3(BJ)": {"highest_filled": -7.89, "lowest_empty": -2.44}}, "dipole_e_Å": -0.48}, {"state": "the leaving gas", "is": "a molecule of SOClF", "lengths_Å": {"S98–F97": 1.61}, "stiff_vibrations_per_cm": [1303], "bonded_neighbours_Å": {"F97": "S98 1.61", "S98": "O99 1.43, F97 1.61, Cl101 2.09"}, "bader_charges_e": {"F97": -0.67, "S98": 2.22}, "homo_lumo_gap_eV": {"r²SCAN+rVV10": 5.14, "HSE06-D3(BJ)": 6.18}}]}, "structures": {"about": "Positions in Å of the reacting groups and the atoms that hold them, with the vacuum along +z. The minima and saddles are r²SCAN+rVV10's. The slab is periodic in its plane, so two bonded atoms may be printed a cell apart.", "the path's start": "Hf55 4.63 5.49 16.79; F70 6.75 5.48 16.86; F72 5.19 3.50 16.81; O81 3.31 5.16 15.38; F94 3.14 7.04 17.06; F96 5.47 7.12 15.79; F97 4.21 5.27 18.62; S98 6.81 9.33 19.35; O99 7.04 8.82 20.67; Cl100 8.10 8.18 18.03; Cl101 5.00 8.59 18.68", "the saddle": "Hf55 4.61 5.49 16.90; F70 6.76 5.41 16.82; F72 5.18 3.49 16.90; O81 3.37 5.23 15.42; F94 3.12 7.12 17.08; F96 5.48 7.08 15.78; F97 3.54 4.93 18.44; S98 3.05 6.94 19.84; O99 3.33 6.29 21.08; Cl100 5.38 7.02 18.95; Cl101 1.16 6.30 19.27", "the path's end": "Hf55 4.64 5.52 16.90; F70 6.73 5.30 16.69; F72 5.06 3.51 17.02; O81 3.38 5.25 15.42; F94 3.12 7.08 17.12; F96 5.51 7.12 15.88; F97 2.91 4.77 18.25; S98 2.41 5.75 19.62; O99 2.51 4.85 20.72; Cl100 5.25 6.28 19.16; Cl101 0.42 5.77 19.00"}, "notes_on_the_results": {"doubts": ["The path's start lies 0.41 eV above the adsorbed complex. No path up to it was converged, so a higher saddle may lie there.", "In the adsorbed complex, from which the barrier counts, the gas is bonded to Hf73 and not to the reacting site. It binds there by 0.94 eV in r²SCAN+rVV10, so much of that value may be its release, and not the reaction's own barrier."]}, "run_times": ["search for a molecule's low forms with the learned potential OrbMol-v2, 2 runs (4 atoms): 10 to 12 s each on 8 vCPUs (AMD EPYC).", "search for the step's paths with the learned potential PET-MAD and D3(BJ) (101 atoms): 4,657 s on 16 vCPUs (AMD EPYC).", "r²SCAN+rVV10 relaxation, with the learned potential PET-MAD choosing the steps, 13 runs (97 to 101 atoms): 52 to 169 s each on 16 vCPUs (AMD EPYC, AMD EPYC 9755).", "r²SCAN+rVV10 single point, with a search for lower electronic states, 16 runs (97 to 101 atoms): 105 to 390 s each on 16 vCPUs (AMD EPYC, AMD EPYC 9755, AMD EPYC 9R45, Intel Xeon).", "r²SCAN+rVV10 relaxation of a molecule in the DFT code, with the learned potential PET-MAD choosing the steps, 3 runs (4 atoms): 16 to 29 s each on 8 vCPUs (AMD EPYC, Intel Xeon).", "r²SCAN+rVV10 single point of a molecule in the DFT code, with a search for lower electronic states, 5 runs (4 atoms): 19 to 64 s each on 8 vCPUs (AMD EPYC, Intel Xeon).", "r²SCAN+rVV10 search for saddles and their ends in the DFT code, with the learned potential PET-MAD choosing the steps (101 atoms): 3,056 s on 16 vCPUs (Intel Xeon).", "rev-vdW-DF2 single point of a molecule in the DFT code, with a search for lower electronic states, 4 runs (4 atoms): 14 to 41 s each on 8 vCPUs (AMD EPYC).", "RPBE single point of a molecule in the DFT code, with a search for lower electronic states, 4 runs (4 atoms): 9 to 23 s each on 8 vCPUs (AMD EPYC).", "HSE06-D3(BJ) single point of a molecule in the DFT code, with a search for lower electronic states, 4 runs (4 atoms): 22 to 52 s each on 8 vCPUs (AMD EPYC).", "rev-vdW-DF2 single point, with a search for lower electronic states, 3 runs (97 atoms): 85 to 135 s each on 16 vCPUs (AMD EPYC, AMD EPYC 9755).", "RPBE single point, with a search for lower electronic states, 3 runs (97 atoms): 62 to 113 s each on 16 vCPUs (AMD EPYC, AMD EPYC 9755).", "HSE06-D3(BJ) single point, with a search for lower electronic states, 3 runs (97 atoms): 20 s each on one H100.", "rev-vdW-DF2 single points on 4 structures in the DFT code, with a search for lower electronic states (101 atoms): 270 s on 16 vCPUs (AMD EPYC 9R45).", "RPBE single points on 4 structures in the DFT code, with a search for lower electronic states (101 atoms): 214 s on 16 vCPUs (AMD EPYC).", "HSE06-D3(BJ) single points on 4 structures in the DFT code, with a search for lower electronic states (101 atoms): 4,312 s on 16 vCPUs (Intel Xeon).", "r²SCAN+rVV10 force constants by finite differences in the DFT code, 5 runs (97 to 101 atoms): 474 to 2,331 s each on 16 vCPUs (AMD EPYC, Intel Xeon).", "r²SCAN+rVV10 force constants by finite differences in the DFT code, 2 runs (4 atoms): 74 to 127 s each on 8 vCPUs (AMD EPYC).", "search for bound states with the learned potential PET-MAD and D3(BJ) (101 atoms): 352 s on 16 vCPUs (AMD EPYC).", "search for low forms with the learned potential PET-MAD and D3(BJ), 2 runs (92 to 97 atoms): 934 to 3,118 s each on 16 vCPUs (AMD EPYC).", "search for low forms with the learned potential PET-MAD and D3(BJ), 2 runs (92 to 97 atoms): 1,340 to 1,864 s each on 32 vCPUs (AMD EPYC, Intel Xeon).", "ωB97M-V single point, with a search for lower electronic states, 2 runs (97 atoms): 52 to 56 s each on one H100.", "r²SCAN+rVV10 relaxation of a molecule in the DFT code, with the learned potential OrbMol-v2 choosing the steps, 2 runs (4 atoms): 31 to 32 s each on 16 vCPUs (AMD EPYC).", "ωB97M-V single point of a molecule in the DFT code, with a search for lower electronic states, 2 runs (4 atoms): 141 to 164 s each on 8 vCPUs (AMD EPYC)."]}